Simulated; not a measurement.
{"formula": "Ba2SmInTe5", "space_group": "Cmc2_1", "property": "the gap in a hybrid made for molecules, with unscreened exchange at long range", "method": {"name": "a long-range corrected hybrid, starting from the crystal as relaxed in r²SCAN+rVV10", "program": "dft", "settings": {"hybrid": "LC-wPBE"}, "run_in": "LC-ωPBE", "as_run": ["The DFT code calculated the crystal as relaxed in r²SCAN+rVV10, with no atom moved, in LC-ωPBE, which has no exact exchange at short range and 100% at long range, on PBE."], "in_general": "CAM-B3LYP (Yanai et al., 2004) and LC-ωPBE (Vydrov and Scuseria, 2006) lack a crystal's screening. Spin–orbit coupling and zero-point motion are left out. Allowing for those, in our tests CAM-B3LYP's gaps were 1 to 3 eV too wide in semiconductors and main-group oxides, and LC-ωPBE's 4 to 5, reaching 5 and 7 with partly filled d shells. CAM-B3LYP was within about 1 eV in alkali halides and alkaline-earth fluorides. The DFT code gives the levels and the moments. Our own scripts find the band edges, taking levels between the k-mesh's points from a like hybrid of shorter range.", "caveats": ["The 4f electrons of Sm are held in the core, so these bands lack their levels, some of which may really lie inside a gap.", "Spin–orbit coupling, which is left out, may narrow this gap. In our tests on 257 tellurides, pooled over methods from PBE and r²SCAN to hybrids and G₀W₀, it took 0.2 eV off the gap in the median, and up to 0.6.", "Our PAW files hold the 4f electrons of Sm in the core, as those of a trivalent ion, so its 4f moments and levels are left out unless a method treats that shell by name."]}, "notes": ["The DFT code calculated the crystal as relaxed in r²SCAN+rVV10, with no atom moved, in LC-ωPBE, which has no exact exchange at short range and 100% at long range, on PBE.", "The 4f electrons of Sm are held in the core, so these bands lack their levels, some of which may really lie inside a gap."], "structure": {"cell": {"a": 4.571, "b": 20.313, "c": 14.19}, "sites": [["Ba", "4a", 0, 0.1186, 0], ["Ba", "4a", 0, 0.1292, 0.3657], ["Sm", "4a", 0, 0.2091, 0.6646], ["In", "4a", 0, 0.4437, 0.2482], ["Te", "4a", 0, 0.0474, 0.6315], ["Te", "4a", 0, 0.2923, 0.018], ["Te", "4a", 0, 0.3107, 0.3204], ["Te", "4a", 0, 0.358, 0.6808], ["Te", "4a", 0, 0.4959, 0.9205]], "relaxed_in": "r²SCAN+rVV10", "starting_structure": "a measured one from the Crystallography Open Database"}, "values": {"band_gap_by_LC-ωPBE_in_eV": 5.59}, "notes_on_the_results": {"notes": ["Band gap (LC-ωPBE): 5.59 eV, direct, at Γ. Spin–orbit coupling, which is left out, may narrow this gap. In our tests on 257 tellurides, pooled over methods from PBE and r²SCAN to hybrids and G₀W₀, it took 0.2 eV off the gap in the median, and up to 0.6. r²SCAN+rVV10's own gap is 1.01 eV, and direct."]}, "run_times": {"this_calculation": ["LC-ωPBE single point (18 atoms, 24 k-points): 3.4 min on 32 vCPUs (AMD EPYC).", "The DFT code, double-range-separated hybrid single point with band energies (18 atoms, 24 k-points, bands at 2 k-points): 4.0 min on 32 vCPUs (AMD EPYC).", "Together these used 3.9 vCPU-hours."]}}